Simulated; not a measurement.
{"series": "Core levels after adsorption of the compounds MI4 on bare Ru(0001)", "what_changes": "the central atom M", "about": "These values are gathered from the members' own records, and the series may have further members that aren't given here. A pair of members is compared in the methods that have both. The methods disagree on it if two put it in opposite orders, each by more than any stated margin, and it's otherwise too close to tell if one is within that margin. Signs are counted likewise. A percentage is null where the mean size is within the margin. Agreement between methods doesn't show that they're right.", "quantities": [{"quantity": "shift of the named atom's line from the free molecule's, in eV", "methods_and_checks": ["Plane-wave PAW DFT in VASP 6.6.1, as the difference of total energies with and without a core hole, corrected on a surface for the hole's periodic images. Each functional takes the same structure, which r²SCAN+rVV10 in our DFT code relaxed, mostly from a learned potential's proposal. Each element's binding energies are tied to one measured line, so the functionals' agreement on their size shows little, and it's their changes between members that test them. The runs have a frozen core, and on our test molecules r²SCAN's 2p shifts of Al, Si, P and S were on average 6 to 7% larger than all-electron PySCF's, by up to 0.6 eV, and some metals' were off by as large a share or more. A small shift whose initial- and final-state parts nearly cancel can be off by a larger one. A member with unlike atoms of an element gives the sort that its note names. Unless the quantity names an element, that atom can be of another element from one member to the next, as the one that binds comes first. Outside metals each face has its own zero, its vacuum level, so a change of binding energy between faces includes that of their potentials, and spectra wouldn't show it as it stands. Members can differ in their site and coverage, and their own records have the known errors."], "members": [{"member": "TiI4", "note": "The runs have no spin, and for such a Ti cases with and without spin compare poorly.", "RPBE": -3.65, "PBEsol": -3.39}, {"member": "HfI4", "note": "4f7/2 of Hf in HfI4, bonded to 4 I, and to 3 Ru of the surface; counted from free HfI4's Hf bonded to 4 I; its own record has a doubt; its sort is unchecked against measurements", "r²SCAN": -3.14, "RPBE": -3.02, "PBEsol": -2.78}]}, {"quantity": "I 3d5/2 binding energy from the Fermi level, in eV", "methods_and_checks": ["Plane-wave PAW DFT in VASP 6.6.1, as the difference of total energies with and without a core hole, corrected on a surface for the hole's periodic images. Each functional takes the same structure, which r²SCAN+rVV10 in our DFT code relaxed, mostly from a learned potential's proposal. Each element's binding energies are tied to one measured line, so the functionals' agreement on their size shows little, and it's their changes between members that test them. The runs have a frozen core, and on our test molecules r²SCAN's 2p shifts of Al, Si, P and S were on average 6 to 7% larger than all-electron PySCF's, by up to 0.6 eV, and some metals' were off by as large a share or more. A small shift whose initial- and final-state parts nearly cancel can be off by a larger one. A member with unlike atoms of an element gives the sort that its note names. Unless the quantity names an element, that atom can be of another element from one member to the next, as the one that binds comes first. Outside metals each face has its own zero, its vacuum level, so a change of binding energy between faces includes that of their potentials, and spectra wouldn't show it as it stands. Members can differ in their site and coverage, and their own records have the known errors."], "members": [{"member": "TiI4", "note": "", "r²SCAN": 620.1, "RPBE": 620.15, "PBEsol": 620.14}, {"member": "HfI4", "note": "3d5/2 of I in HfI4, bonded to Hf, and to 3 Ru of the surface; its own record has a doubt; its sort is unchecked against measurements", "r²SCAN": 620.31, "RPBE": 620.34, "PBEsol": 620.33}], "agreement": {"margin": 0.1, "all methods": {"on_each_member's_sign": {"agree": 2, "disagree": 0}, "on_each_pair's_order": {"agree": 1, "disagree": 0}}, "RPBE against r²SCAN": {"on_each_member's_sign": {"agree": 2, "disagree": 0}, "on_each_pair's_order": {"agree": 1, "disagree": 0}, "mean_difference": 0.04, "mean_absolute_difference_as_percent_of_the_mean_size": 0.0, "mean_absolute_difference_in_changes_between_members_as_percent_of_their_mean_size": 9.5}, "PBEsol against r²SCAN": {"on_each_member's_sign": {"agree": 2, "disagree": 0}, "on_each_pair's_order": {"agree": 1, "disagree": 0}, "mean_difference": 0.03, "mean_absolute_difference_as_percent_of_the_mean_size": 0.0, "mean_absolute_difference_in_changes_between_members_as_percent_of_their_mean_size": 9.5}}}, {"quantity": "shift from the substrate's own line, of a surface atom that the species has changed, in eV", "methods_and_checks": ["Plane-wave PAW DFT in VASP 6.6.1, as the difference of total energies with and without a core hole, corrected on a surface for the hole's periodic images. Each functional takes the same structure, which r²SCAN+rVV10 in our DFT code relaxed, mostly from a learned potential's proposal. Each element's binding energies are tied to one measured line, so the functionals' agreement on their size shows little, and it's their changes between members that test them. The runs have a frozen core, and on our test molecules r²SCAN's 2p shifts of Al, Si, P and S were on average 6 to 7% larger than all-electron PySCF's, by up to 0.6 eV, and some metals' were off by as large a share or more. A small shift whose initial- and final-state parts nearly cancel can be off by a larger one. A member with unlike atoms of an element gives the sort that its note names. Unless the quantity names an element, that atom can be of another element from one member to the next, as the one that binds comes first. Outside metals each face has its own zero, its vacuum level, so a change of binding energy between faces includes that of their potentials, and spectra wouldn't show it as it stands. Members can differ in their site and coverage, and their own records have the known errors."], "members": [{"member": "TiI4", "note": "3d5/2 of surface Ru bonded to 9 Ru, and to Ti of the species; its own record has a doubt; its sort is unchecked against measurements", "r²SCAN": -0.34, "RPBE": -0.34, "PBEsol": -0.35}, {"member": "HfI4", "note": "3d5/2 of surface Ru bonded to 9 Ru, and to Hf of the species; its own record has a doubt; its sort is unchecked against measurements", "r²SCAN": -0.55, "RPBE": -0.52, "PBEsol": -0.52}], "agreement": {"margin": 0.1, "all methods": {"on_each_member's_sign": {"agree": 2, "disagree": 0}, "on_each_pair's_order": {"agree": 1, "disagree": 0}}, "RPBE against r²SCAN": {"on_each_member's_sign": {"agree": 2, "disagree": 0}, "on_each_pair's_order": {"agree": 1, "disagree": 0}, "mean_difference": 0.015, "mean_absolute_difference_as_percent_of_the_mean_size": 3.4, "mean_absolute_difference_in_changes_between_members_as_percent_of_their_mean_size": 14.3}, "PBEsol against r²SCAN": {"on_each_member's_sign": {"agree": 2, "disagree": 0}, "on_each_pair's_order": {"agree": 1, "disagree": 0}, "mean_difference": 0.01, "mean_absolute_difference_as_percent_of_the_mean_size": 4.5, "mean_absolute_difference_in_changes_between_members_as_percent_of_their_mean_size": 19.0}}}]}